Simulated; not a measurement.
{"formula": "TeSe5", "space_group": "C2", "property": "lattice thermal conductivity", "of": {"temperature_K": 300}, "method": {"name": "the phonons' Boltzmann equation with three-phonon, four-phonon and isotope scattering, and wave-like tunnelling between branches, on forces from r²SCAN+rVV10", "program": "The DFT code, phono3py 4.13 and FourPhonon 1.3, with our own scripts for the force constants", "known_error": "In our test of r²SCAN+rVV10 near 300 K on 14 crystals of layers or chains, and none of molecules, it was typically a factor of 1.4 from the measured value, and mostly too high."}, "notes": ["Te and Se are ordered here on sites with like surroundings, over which a real sample may mix them at random. The conductivity is the ordered model's. Scattering by disorder is left out, so the disordered alloy's may be several times lower, above all where it mixes unlike masses.", "The conductivity is a mean over directions, for the perfect lattice as it is at 0 K, whether or not that survives to this temperature.", "The force constants were fitted to the forces in 244 randomly displaced supercells, with Born charges found by perturbation theory with r²SCAN.", "Across weak bonds the value is the least sure: in three layered crystals, other random supercells moved it by 11 to 24%, and the ratio of the best direction to the worst by up to 37%.", "The strongest bonds set the cubic forces' share, which says little of a loosely held atom.", "The carriers' medians are weighted by the heat that each mode carries, and that of the free path needn't be the product of the other two. These medians follow whichever modes still carry the heat, so more scattering can raise them.", "The carriers' speed along a direction is only its part that way, and the figures that name no direction are of the mean.", "Branches are counted from the lowest at each wavevector.", "The phonons' mesh has 2,142 wavevectors, and a listed mode's share of the heat is that of all its equivalent wavevectors together. The modes nearest Γ also stand for the longer waves that the mesh misses, so their shares, and those of the lowest frequencies, depend on the mesh.", "Tunnelling between branches is in the conductivity, and is left out of the shares of the heat and of the medians.", "The grains' walls are taken to scatter every phonon. The values by axis within one grain have the bulk crystal's tunnelling.", "An element's sites are numbered in the order in which the structure lists them.", "Wavevectors q are in the reciprocal axes of the conventional cell.", "The values leave out spin–orbit coupling.", "The remaining notes are on the crystal's structure and ground state.", "Without spin–orbit coupling, a narrow gap in r²SCAN+rVV10 of a compound of Sb, Te, Hg or Tl can be too wide as well as too narrow."], "values": {"conductivity_W_per_m_K": 1.6, "conductivity_by_axis_W_per_m_K": {"a": 0.82, "b": 0.96, "c": 2.9}, "isotopically_pure_conductivity_W_per_m_K": 1.6, "conductivity_in_100_nm_grains_W_per_m_K": 1.2, "conductivity_by_axis_within_one_100_nm_grain_W_per_m_K": {"a": 0.67, "b": 0.81, "c": 2.2}, "frequency_below_which_heat_is_carried_in_100_nm_grains_cm-1": {"50%": 37, "90%": 93}, "percent_of_heat_by_the_lowest_three_branches_in_100_nm_grains": 66, "lattice_thermal_diffusivity_mm2_per_s": 1.1, "isochoric_heat_capacity_MJ_per_m3_K": 1.43, "heat_carriers": {"median_free_path_nm": 14, "median_speed_km_per_s": 1.7, "median_lifetime_ps": 8.0, "percent_of_heat_capacity_that_carries_half_the_heat": 2.1}, "heat_carriers_along_the_best_direction": {"median_speed_km_per_s": 1.5, "median_lifetime_ps": 8.6, "percent_of_heat_capacity_that_carries_half_the_heat": 1.3}, "heat_carriers_along_the_worst_direction": {"median_speed_km_per_s": 0.99, "median_lifetime_ps": 7.9, "percent_of_heat_capacity_that_carries_half_the_heat": 1.2}, "frequency_below_which_heat_is_carried_cm-1": {"50%": 33, "90%": 82}, "percent_of_heat_by_frequency_cm-1": {"0 to 20": 23, "20 to 40": 40, "40 to 60": 23, "60 to 80": 4, "80 to 100": 3, "100 to 120": 5, "over 120": 2}, "percent_of_heat_by_branch": {"1": 25, "2": 21, "3": 26, "4": 8, "5": 7, "6": 3, "7 to 18": 10}, "modes_that_carry_the_most_heat": [{"branch": 3, "at": "q = (0, 0, 1/7)", "equivalent_wavevectors": 2, "frequency_cm-1": 18, "speed_km_per_s": 3.8, "lifetime_ps": 100, "percent_of_heat": 4.3}, {"branch": 3, "at": "q = (0, 1/17, 1/7)", "equivalent_wavevectors": 4, "frequency_cm-1": 23, "speed_km_per_s": 3.6, "lifetime_ps": 19, "percent_of_heat": 1.2}, {"branch": 2, "at": "q = (1/9, 0, 0)", "equivalent_wavevectors": 2, "frequency_cm-1": 9, "speed_km_per_s": 2.3, "lifetime_ps": 65, "percent_of_heat": 1.1}, {"branch": 3, "at": "q = (1/9, 0, −1/7)", "equivalent_wavevectors": 2, "frequency_cm-1": 22, "speed_km_per_s": 3.5, "lifetime_ps": 33, "percent_of_heat": 1.0}, {"branch": 3, "at": "q = (1/9, 1/17, 1/7)", "equivalent_wavevectors": 4, "frequency_cm-1": 25, "speed_km_per_s": 3.4, "lifetime_ps": 20, "percent_of_heat": 1.0}, {"branch": 3, "at": "q = (0, 0, 2/7)", "equivalent_wavevectors": 2, "frequency_cm-1": 35, "speed_km_per_s": 3.5, "lifetime_ps": 37, "percent_of_heat": 1.0}, {"branch": 2, "at": "q = (1/9, 1/17, 0)", "equivalent_wavevectors": 4, "frequency_cm-1": 12, "speed_km_per_s": 2.5, "lifetime_ps": 27, "percent_of_heat": 0.9}, {"branch": 3, "at": "q = (1/9, 1/17, 0)", "equivalent_wavevectors": 4, "frequency_cm-1": 17, "speed_km_per_s": 2.9, "lifetime_ps": 19, "percent_of_heat": 0.8}], "heat_capacity_weighted_anharmonic_linewidth_percent_of_frequency": 2.6, "cubic_forces_at_classical_thermal_displacements_percent_of_harmonic": 20, "four_phonon_percent_of_heat_carrying_phonons_scattering": 9, "tunnelling_percent_of_conductivity": 6}, "structure": {"cell": {"a": 7.542, "b": 4.278, "c": 10.382, "beta": 90.66}, "sites": [["Te", "2a", 0, 0, 0], ["Se", "2b", 0, 0.9516, 0.5], ["Se", "4c", 0.1146, 0.6126, 0.3391], ["Se", "4c", 0.1149, 0.6164, 0.824]], "relaxed_in": "r²SCAN+rVV10", "starting_structure": "a calculated one, made by putting other elements into a structure from the Materials Project or the Crystallography Open Database and relaxing it with the learned potential PET-OMat"}, "ground_state": {"method": "r²SCAN+rVV10", "program": "dft", "energy_above_hull_meV_per_atom": 1, "magnetic_order": "none"}, "notes_on_the_results": {"notes": ["The conductivity would be 11% higher without four-phonon scattering, and 1% lower in the relaxation-time approximation.", "Our own correction for the longest sound waves, which phono3py's mesh samples poorly, gives 8% of the conductivity.", "Tunnelling isn't calculated again for the mean values without four-phonon scattering, with one isotope of each element and in grains, but is held at 0.10 W/(m K).", "By the fitted force constants, the lowest optical mode at Γ is 54 cm⁻¹, moving the atoms mostly along b, with 64% of its kinetic energy on Se (26% on Se2 and 24% on Se1) and 36% on Te; and the lowest mode of the waves that double the cell, at q = (0, 0, 1/2), is 30 cm⁻¹, moving the atoms mostly along b, with 51% of its kinetic energy on Te and 49% on Se (41% on Se3). Under 40 cm⁻¹ the fit can be off by tens of cm⁻¹, and can hide a weak instability.", "A separate calculation of its harmonic spectrum, by frozen waves, found no imaginary mode at its own wavevectors.", "The remaining notes are on the crystal's structure and ground state.", "The crystal's relaxation began in space group P1 with 6 atoms in the primitive cell, and ended within 0.03 Å of the higher symmetry of space group C2."]}, "run_times": {"this_property": ["Drawing of randomly displaced supercells: 1 s on 4 vCPUs (AMD EPYC).", "r²SCAN+rVV10 single point, 166 runs: from 7 s (30 atoms, 8 k-points) to 37 s (30 atoms, 36 k-points) on 16 vCPUs, summing to 35 min.", "r²SCAN+rVV10 single point, 82 runs: from 17 s (18 atoms, 16 k-points) to 43 s (18 atoms, 18 k-points) on 4 vCPUs (AMD EPYC), summing to 36 min.", "r²SCAN DFPT permittivity and Born charges with their ground state (6 atoms, 168 k-points, 1,014-point k-mesh for the density and further k-points of its own for the field's response): 3.9 min on 16 vCPUs (AMD EPYC).", "phono3py and FourPhonon, phonon Boltzmann transport with three-phonon scattering and randomly sampled four-phonon processes, after a fit of force constants to given forces (6 atoms, 2,142 three-phonon q-points): 6.1 min on 16 vCPUs (AMD EPYC).", "Together these used 14 vCPU-hours."]}}